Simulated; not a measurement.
{"formula": "La2Mg2Ru", "space_group": "I4/mmm", "property": "Mössbauer parameters", "of": {"nucleus": "99Ru"}, "method": {"name": "r²SCAN", "program": "dft", "known_error": "In our tests its isomer shifts missed 11 measured ones by 0.06 mm/s on average, of a range of 1.9."}, "notes": ["The parameters are for atoms at rest. Velocities are for the γ ray of 89.4 keV. The coupling is eQVzz, for the excited level's tabulated quadrupole moment Q of +231 mb (Stone, IAEA, INDC(NDS)-0833, 2021).", "The isomer shift is against Ru metal, from the density at the nucleus by a straight line that is fitted to the measured shifts of 11 sites. Four of those are complex ions, which we calculated in salts of our own choice. We haven't compared this nucleus's calculated couplings with measured ones."], "structure": {"cell": {"a": 3.535, "c": 21.11}, "sites": [["La", "4e", 0, 0, 0.4173], ["Mg", "4e", 0, 0, 0.2088], ["Ru", "2a", 0, 0, 0]], "relaxed_in": "r²SCAN", "starting_structure": "a guess, made by putting other elements into another crystal's structure, and relaxing or resizing it with learned potentials"}, "values": {"sites": {"Ru": {"isomer_shift_mm_per_s": 0.03, "quadrupole_coupling_mm_per_s": 0.3, "Vzz_1e21_V_per_m2": 3.91, "asymmetry": 0, "Vzz_axis": "along c"}}}, "ground_state": {"method": "r²SCAN", "program": "dft", "energy_above_hull_meV_per_atom": 96, "magnetic_order": "none"}, "notes_on_the_results": {"notes": ["By Löwdin's projections, Ru's d orbitals hold 7.44 electrons, and dxy + dx²−y² − (dxz + dyz)/2 − dz² is −0.04, with z along the axis of Vzz. These counts move charge from anions to cations, so they compare only between sites with like neighbours, and to about 0.03 electron. A positive imbalance makes Vzz more positive, but uneven p orbitals, which aren't counted, often outweigh it."]}, "run_times": {"this_property": ["r²SCAN single point with electric field gradients, 2 runs (5 atoms): 20 s (1,600 k-points) and 31 s (3,125 k-points) on 4 vCPUs (Intel Xeon).", "r²SCAN single point (5 atoms, 675 k-points): 14 s on 4 vCPUs (Intel Xeon).", "Together these used 4.3 vCPU-minutes."]}}